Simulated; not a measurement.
{"formula": "KMgF3", "space_group": "Pm-3m", "property": "effective masses", "method": {"name": "r²SCAN without spin–orbit coupling or phonons, as the bare bands' conductivity masses, averaged over each edge's carriers at 300 K", "program": "The DFT code and BoltzTraP2 26.3.1", "known_error": "We have no test on bands as narrow as its holes', whose masses depend strongly on the functional, and whose real carriers often hop as small polarons, while in our tests the electrons' masses of 12 semiconductors were 8% off HSE06's."}, "notes": ["The distance to the next band is the least at one k-point, among the states within 0.1 eV of the edge.", "The remaining notes are on the crystal's structure and ground state.", "The gap of a halide in r²SCAN is typically 25 to 35% too narrow, by our tests."], "structure": {"cell": {"a": 3.981}, "sites": [["K", "1a", 0, 0, 0], ["Mg", "1b", 0.5, 0.5, 0.5], ["F", "3c", 0, 0.5, 0.5]], "relaxed_in": "r²SCAN", "starting_structure": "a measured one from the Crystallography Open Database"}, "values": {"electron_mass_mₑ": 0.53, "electron_density_of_states_mass_mₑ": 0.52, "effective_density_of_conduction_states_at_300_K_per_cm3": 9.4e+18, "conduction_bottom_at": "Γ", "distance_to_the_next_conduction_band_eV": 2.52, "hole_mass_mₑ": 3.8, "hole_density_of_states_mass_mₑ": 13, "effective_density_of_valence_states_at_300_K_per_cm3": 1.2e+21, "valence_top_at": "R", "distance_to_the_next_valence_band_eV": 0.0}, "ground_state": {"method": "r²SCAN", "program": "dft", "energy_above_hull_meV_per_atom": 0, "magnetic_order": "none"}, "notes_on_the_results": {"notes": ["Three bands meet at the valence top."]}, "run_times": {"this_property": ["r²SCAN single point with band energies, 5 runs (5 atoms, 128 k-points): from 5 s (bands at 44 k-points) to 10 s (bands at 181 k-points) on 4 vCPUs (AMD EPYC), summing to 36 s.", "BoltzTraP2, band interpolation and Boltzmann transport (5 atoms, 4 bands, 251 irreducible k-points): 8 s on 4 vCPUs (Intel Xeon).", "Together these used 2.9 vCPU-minutes."]}}